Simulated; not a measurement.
{"formula": "CeIr2B2C", "space_group": "I4/mmm", "property": "a calculation that gave no result", "of": {"calculation": "magnetocrystalline anisotropy", "settings": {"functional": "r2SCAN", "self-consistent": false}}, "method": {"name": "magnetocrystalline anisotropy, for the crystal as relaxed in r²SCAN", "program": "dft"}, "notes": ["The remaining notes are on the crystal's structure and ground state.", "r²SCAN leaves the 4f electron of trivalent Ce at the Fermi level, which can make an insulator a metal. A partly filled 4f shell has several states in r²SCAN, and a calculation can end in one that is up to 0.1 eV per atom above the lowest."], "caution": "The crystal's structure or ground state is in some doubt; see the notes after the results.", "structure": {"cell": {"a": 3.843, "c": 10.332}, "sites": [["Ce", "2a", 0, 0, 0], ["Ir", "4d", 0, 0.5, 0.25], ["B", "4e", 0, 0, 0.3532], ["C", "2b", 0, 0, 0.5]], "relaxed_in": "r²SCAN", "starting_structure": "a measured one from the Crystallography Open Database"}, "ground_state": {"method": "r²SCAN", "program": "dft", "energy_above_hull_meV_per_atom": 4, "magnetic_order": "antiferromagnetic"}, "notes_on_the_results": {"notes": ["The anisotropy is not settled, since the spins' response to spin–orbit coupling could not be solved.", "The remaining notes are on the crystal's structure and ground state.", "DFT often gives a metal weak moments that the real one lacks, so this one's may not be real."]}, "run_times": {"this_calculation": ["r²SCAN single point with force-theorem magnetic anisotropy, stopped by an error (12 atoms, 256 k-points, spin-polarised): 47 s on 16 vCPUs (AMD EPYC)."]}}